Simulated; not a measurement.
{"series": "exchange with a surface group, as the reaction changes (crystal: Si; face: (111); cover of the other sites: Cl; at a surface Si atom)", "what_changes": "the reaction", "about": "These values are gathered from the members' own records, and the series may have further members that aren't given here. A pair of members is compared in the methods that have both. The methods disagree on it if two put it in opposite orders, each by more than any stated margin, and it's otherwise too close to tell if one is within that margin. Signs are counted likewise. A percentage is null where the mean size is within the margin. Agreement between methods doesn't show that they're right.", "quantities": [{"quantity": "the barrier from the lowest earlier minimum on the surface to the saddle, in eV", "methods_and_checks": [{"for": ["BH₃(g) + Cl* → BH₂* + HCl(g)"], "about": "Plane-wave PAW DFT on slabs in the DFT code, with no zero-point terms. A learned potential proposed the structures, r²SCAN+rVV10 converged them, and any other method is a single point on those. This sort of step hasn't been checked against measurements. Where 17 of our saddles' energies from the gas were set against experiments, mostly for small molecules on silicon and metals, r²SCAN+rVV10 was off by 0.38 eV on average (70% of their mean size), and too low in 16. On the same structures the error was 0.30 eV (55%) in rev-vdW-DF2, 0.28 eV (51%) in RPBE. RPBE has no dispersion term, so can put a state that dispersion binds, as it does a large adsorbed molecule, far too high. The methods' agreement is therefore also counted without it."}, {"for": ["GeH₄(g) + Cl* → H* + GeH₃Cl(g)", "H₂(g) + Cl* → H* + HCl(g)", "SiH₄(g) + Cl* → H* + SiH₃Cl(g)"], "about": "Plane-wave PAW DFT on slabs in the DFT code, with no zero-point terms. A learned potential proposed the structures, r²SCAN+rVV10 converged them, and any other method is a single point on those. This sort of step hasn't been checked against measurements. Where 17 of our saddles' energies from the gas were set against experiments, mostly for small molecules on silicon and metals, r²SCAN+rVV10 was off by 0.38 eV on average (70% of their mean size), and too low in 16. On the same structures the error was 0.30 eV (55%) in rev-vdW-DF2, 0.28 eV (51%) in RPBE. RPBE has no dispersion term, so can put a state that dispersion binds, as it does a large adsorbed molecule, far too high. The methods' agreement is therefore also counted without it. A value “on a cluster” is a hybrid's on the slab, corrected to the named method on a cluster that is cut from it, and so isn't independent of that hybrid's."}], "members": [{"member": "BH₃(g) + Cl* → BH₂* + HCl(g)", "note": "No path was found."}, {"member": "GeH₄(g) + Cl* → H* + GeH₃Cl(g)", "r²SCAN+rVV10": 2.19, "CCSD(T) on a cluster": 2.43, "HSE06-D3(BJ)": 2.13, "rev-vdW-DF2": 2.05, "RPBE": 2.64, "ωB97M-V on a cluster": 2.35}, {"member": "H₂(g) + Cl* → H* + HCl(g)", "note": "Its own record lists a doubt.", "r²SCAN+rVV10": 2.25, "CCSD(T) on a cluster": 2.55, "HSE06-D3(BJ)": 2.28, "rev-vdW-DF2": 2.19, "RPBE": 2.41, "ωB97M-V on a cluster": 2.48}, {"member": "SiH₄(g) + Cl* → H* + SiH₃Cl(g)", "r²SCAN+rVV10": 2.08, "CCSD(T) on a cluster": 2.29, "HSE06-D3(BJ)": 2.03, "rev-vdW-DF2": 1.99, "RPBE": 2.56, "ωB97M-V on a cluster": 2.22}], "agreement": {"margin": 0.03, "all methods but CCSD(T) on a cluster and RPBE and ωB97M-V on a cluster": {"on_each_member's_sign": {"agree": 3, "disagree": 0}, "on_each_pair's_order": {"agree": 3, "disagree": 0}}, "all methods": {"on_each_member's_sign": {"agree": 3, "disagree": 0}, "on_each_pair's_order": {"agree": 1, "disagree": 2}}, "HSE06-D3(BJ) against r²SCAN+rVV10": {"on_each_member's_sign": {"agree": 3, "disagree": 0}, "on_each_pair's_order": {"agree": 3, "disagree": 0}, "mean_difference": -0.0267, "mean_absolute_difference_as_percent_of_the_mean_size": 2.1, "mean_absolute_difference_in_changes_between_members_as_percent_of_their_mean_size": 52.9}, "rev-vdW-DF2 against r²SCAN+rVV10": {"on_each_member's_sign": {"agree": 3, "disagree": 0}, "on_each_pair's_order": {"agree": 3, "disagree": 0}, "mean_difference": -0.0967, "mean_absolute_difference_as_percent_of_the_mean_size": 4.4, "mean_absolute_difference_in_changes_between_members_as_percent_of_their_mean_size": 47.1}, "CCSD(T) on a cluster against r²SCAN+rVV10": {"on_each_member's_sign": {"agree": 3, "disagree": 0}, "on_each_pair's_order": {"agree": 3, "disagree": 0}, "mean_difference": 0.25, "mean_absolute_difference_as_percent_of_the_mean_size": 11.5, "mean_absolute_difference_in_changes_between_members_as_percent_of_their_mean_size": 52.9}, "RPBE against r²SCAN+rVV10": {"on_each_member's_sign": {"agree": 3, "disagree": 0}, "on_each_pair's_order": {"agree": 1, "disagree": 2}, "mean_difference": 0.363, "mean_absolute_difference_as_percent_of_the_mean_size": 16.7, "mean_absolute_difference_in_changes_between_members_as_percent_of_their_mean_size": 188.2}, "ωB97M-V on a cluster against r²SCAN+rVV10": {"on_each_member's_sign": {"agree": 3, "disagree": 0}, "on_each_pair's_order": {"agree": 3, "disagree": 0}, "mean_difference": 0.177, "mean_absolute_difference_as_percent_of_the_mean_size": 8.1, "mean_absolute_difference_in_changes_between_members_as_percent_of_their_mean_size": 52.9}}}, {"quantity": "the largest rise on the whole way from the reactants to the products, any desorption included, in eV", "methods_and_checks": [{"for": ["BH₃(g) + Cl* → BH₂* + HCl(g)"], "about": "Plane-wave PAW DFT on slabs in the DFT code, with no zero-point terms. A learned potential proposed the structures, r²SCAN+rVV10 converged them, and any other method is a single point on those. This sort of step hasn't been checked against measurements. Where 17 of our saddles' energies from the gas were set against experiments, mostly for small molecules on silicon and metals, r²SCAN+rVV10 was off by 0.38 eV on average (70% of their mean size), and too low in 16. On the same structures the error was 0.30 eV (55%) in rev-vdW-DF2, 0.28 eV (51%) in RPBE. RPBE has no dispersion term, so can put a state that dispersion binds, as it does a large adsorbed molecule, far too high. The methods' agreement is therefore also counted without it."}, {"for": ["GeH₄(g) + Cl* → H* + GeH₃Cl(g)", "H₂(g) + Cl* → H* + HCl(g)", "SiH₄(g) + Cl* → H* + SiH₃Cl(g)"], "about": "Plane-wave PAW DFT on slabs in the DFT code, with no zero-point terms. A learned potential proposed the structures, r²SCAN+rVV10 converged them, and any other method is a single point on those. This sort of step hasn't been checked against measurements. Where 17 of our saddles' energies from the gas were set against experiments, mostly for small molecules on silicon and metals, r²SCAN+rVV10 was off by 0.38 eV on average (70% of their mean size), and too low in 16. On the same structures the error was 0.30 eV (55%) in rev-vdW-DF2, 0.28 eV (51%) in RPBE. RPBE has no dispersion term, so can put a state that dispersion binds, as it does a large adsorbed molecule, far too high. The methods' agreement is therefore also counted without it. A value “on a cluster” is a hybrid's on the slab, corrected to the named method on a cluster that is cut from it, and so isn't independent of that hybrid's."}], "members": [{"member": "BH₃(g) + Cl* → BH₂* + HCl(g)", "note": "No path was found."}, {"member": "GeH₄(g) + Cl* → H* + GeH₃Cl(g)", "r²SCAN+rVV10": 2.19, "CCSD(T) on a cluster": 2.43, "HSE06-D3(BJ)": 2.13, "rev-vdW-DF2": 2.05, "RPBE": 2.71, "ωB97M-V on a cluster": 2.35}, {"member": "H₂(g) + Cl* → H* + HCl(g)", "note": "Its own record lists a doubt.", "r²SCAN+rVV10": 2.25, "CCSD(T) on a cluster": 2.55, "HSE06-D3(BJ)": 2.28, "rev-vdW-DF2": 2.19, "RPBE": 2.41, "ωB97M-V on a cluster": 2.48}, {"member": "SiH₄(g) + Cl* → H* + SiH₃Cl(g)", "r²SCAN+rVV10": 2.08, "CCSD(T) on a cluster": 2.29, "HSE06-D3(BJ)": 2.03, "rev-vdW-DF2": 1.99, "RPBE": 2.62, "ωB97M-V on a cluster": 2.22}], "agreement": {"margin": 0.03, "all methods but CCSD(T) on a cluster and RPBE and ωB97M-V on a cluster": {"on_each_member's_sign": {"agree": 3, "disagree": 0}, "on_each_pair's_order": {"agree": 3, "disagree": 0}}, "all methods": {"on_each_member's_sign": {"agree": 3, "disagree": 0}, "on_each_pair's_order": {"agree": 1, "disagree": 2}}, "HSE06-D3(BJ) against r²SCAN+rVV10": {"on_each_member's_sign": {"agree": 3, "disagree": 0}, "on_each_pair's_order": {"agree": 3, "disagree": 0}, "mean_difference": -0.0267, "mean_absolute_difference_as_percent_of_the_mean_size": 2.1, "mean_absolute_difference_in_changes_between_members_as_percent_of_their_mean_size": 52.9}, "rev-vdW-DF2 against r²SCAN+rVV10": {"on_each_member's_sign": {"agree": 3, "disagree": 0}, "on_each_pair's_order": {"agree": 3, "disagree": 0}, "mean_difference": -0.0967, "mean_absolute_difference_as_percent_of_the_mean_size": 4.4, "mean_absolute_difference_in_changes_between_members_as_percent_of_their_mean_size": 47.1}, "CCSD(T) on a cluster against r²SCAN+rVV10": {"on_each_member's_sign": {"agree": 3, "disagree": 0}, "on_each_pair's_order": {"agree": 3, "disagree": 0}, "mean_difference": 0.25, "mean_absolute_difference_as_percent_of_the_mean_size": 11.5, "mean_absolute_difference_in_changes_between_members_as_percent_of_their_mean_size": 52.9}, "RPBE against r²SCAN+rVV10": {"on_each_member's_sign": {"agree": 3, "disagree": 0}, "on_each_pair's_order": {"agree": 1, "disagree": 2}, "mean_difference": 0.407, "mean_absolute_difference_as_percent_of_the_mean_size": 18.7, "mean_absolute_difference_in_changes_between_members_as_percent_of_their_mean_size": 223.5}, "ωB97M-V on a cluster against r²SCAN+rVV10": {"on_each_member's_sign": {"agree": 3, "disagree": 0}, "on_each_pair's_order": {"agree": 3, "disagree": 0}, "mean_difference": 0.177, "mean_absolute_difference_as_percent_of_the_mean_size": 8.1, "mean_absolute_difference_in_changes_between_members_as_percent_of_their_mean_size": 52.9}}}, {"quantity": "the saddle's energy from the gas, in eV", "methods_and_checks": [{"for": ["BH₃(g) + Cl* → BH₂* + HCl(g)"], "about": "Plane-wave PAW DFT on slabs in the DFT code, with no zero-point terms. A learned potential proposed the structures, r²SCAN+rVV10 converged them, and any other method is a single point on those. This sort of step hasn't been checked against measurements. Where 17 of our saddles' energies from the gas were set against experiments, mostly for small molecules on silicon and metals, r²SCAN+rVV10 was off by 0.38 eV on average (70% of their mean size), and too low in 16. On the same structures the error was 0.30 eV (55%) in rev-vdW-DF2, 0.28 eV (51%) in RPBE. RPBE has no dispersion term, so can put a state that dispersion binds, as it does a large adsorbed molecule, far too high. The methods' agreement is therefore also counted without it."}, {"for": ["GeH₄(g) + Cl* → H* + GeH₃Cl(g)", "H₂(g) + Cl* → H* + HCl(g)", "SiH₄(g) + Cl* → H* + SiH₃Cl(g)"], "about": "Plane-wave PAW DFT on slabs in the DFT code, with no zero-point terms. A learned potential proposed the structures, r²SCAN+rVV10 converged them, and any other method is a single point on those. This sort of step hasn't been checked against measurements. Where 17 of our saddles' energies from the gas were set against experiments, mostly for small molecules on silicon and metals, r²SCAN+rVV10 was off by 0.38 eV on average (70% of their mean size), and too low in 16. On the same structures the error was 0.30 eV (55%) in rev-vdW-DF2, 0.28 eV (51%) in RPBE. RPBE has no dispersion term, so can put a state that dispersion binds, as it does a large adsorbed molecule, far too high. The methods' agreement is therefore also counted without it. A value “on a cluster” is a hybrid's on the slab, corrected to the named method on a cluster that is cut from it, and so isn't independent of that hybrid's."}], "members": [{"member": "BH₃(g) + Cl* → BH₂* + HCl(g)", "note": "No path was found."}, {"member": "GeH₄(g) + Cl* → H* + GeH₃Cl(g)", "r²SCAN+rVV10": 2.05, "CCSD(T) on a cluster": 2.25, "HSE06-D3(BJ)": 1.94, "rev-vdW-DF2": 1.91, "RPBE": 2.71, "ωB97M-V on a cluster": 2.18}, {"member": "H₂(g) + Cl* → H* + HCl(g)", "note": "Its own record lists a doubt.", "r²SCAN+rVV10": 2.22, "CCSD(T) on a cluster": 2.51, "HSE06-D3(BJ)": 2.24, "rev-vdW-DF2": 2.16, "RPBE": 2.41, "ωB97M-V on a cluster": 2.45}, {"member": "SiH₄(g) + Cl* → H* + SiH₃Cl(g)", "r²SCAN+rVV10": 1.94, "CCSD(T) on a cluster": 2.13, "HSE06-D3(BJ)": 1.85, "rev-vdW-DF2": 1.85, "RPBE": 2.62, "ωB97M-V on a cluster": 2.06}], "agreement": {"margin": 0.03, "all methods but CCSD(T) on a cluster and RPBE and ωB97M-V on a cluster": {"on_each_member's_sign": {"agree": 3, "disagree": 0}, "on_each_pair's_order": {"agree": 3, "disagree": 0}}, "all methods": {"on_each_member's_sign": {"agree": 3, "disagree": 0}, "on_each_pair's_order": {"agree": 1, "disagree": 2}}, "HSE06-D3(BJ) against r²SCAN+rVV10": {"on_each_member's_sign": {"agree": 3, "disagree": 0}, "on_each_pair's_order": {"agree": 3, "disagree": 0}, "mean_difference": -0.06, "mean_absolute_difference_as_percent_of_the_mean_size": 3.5, "mean_absolute_difference_in_changes_between_members_as_percent_of_their_mean_size": 46.4}, "rev-vdW-DF2 against r²SCAN+rVV10": {"on_each_member's_sign": {"agree": 3, "disagree": 0}, "on_each_pair's_order": {"agree": 3, "disagree": 0}, "mean_difference": -0.0967, "mean_absolute_difference_as_percent_of_the_mean_size": 4.7, "mean_absolute_difference_in_changes_between_members_as_percent_of_their_mean_size": 28.6}, "CCSD(T) on a cluster against r²SCAN+rVV10": {"on_each_member's_sign": {"agree": 3, "disagree": 0}, "on_each_pair's_order": {"agree": 3, "disagree": 0}, "mean_difference": 0.227, "mean_absolute_difference_as_percent_of_the_mean_size": 11.0, "mean_absolute_difference_in_changes_between_members_as_percent_of_their_mean_size": 35.7}, "RPBE against r²SCAN+rVV10": {"on_each_member's_sign": {"agree": 3, "disagree": 0}, "on_each_pair's_order": {"agree": 1, "disagree": 2}, "mean_difference": 0.51, "mean_absolute_difference_as_percent_of_the_mean_size": 24.6, "mean_absolute_difference_in_changes_between_members_as_percent_of_their_mean_size": 175.0}, "ωB97M-V on a cluster against r²SCAN+rVV10": {"on_each_member's_sign": {"agree": 3, "disagree": 0}, "on_each_pair's_order": {"agree": 3, "disagree": 0}, "mean_difference": 0.16, "mean_absolute_difference_as_percent_of_the_mean_size": 7.7, "mean_absolute_difference_in_changes_between_members_as_percent_of_their_mean_size": 39.3}}}, {"quantity": "the reaction energy, in eV", "methods_and_checks": [{"for": ["BH₃(g) + Cl* → BH₂* + HCl(g)"], "about": "Plane-wave PAW DFT on slabs in the DFT code, with no zero-point terms. A learned potential proposed the structures, r²SCAN+rVV10 converged them, and any other method is a single point on those. This sort of step hasn't been checked against measurements. Where 17 of our saddles' energies from the gas were set against experiments, mostly for small molecules on silicon and metals, r²SCAN+rVV10 was off by 0.38 eV on average (70% of their mean size), and too low in 16. On the same structures the error was 0.30 eV (55%) in rev-vdW-DF2, 0.28 eV (51%) in RPBE. RPBE has no dispersion term, so can put a state that dispersion binds, as it does a large adsorbed molecule, far too high. The methods' agreement is therefore also counted without it."}, {"for": ["GeH₄(g) + Cl* → H* + GeH₃Cl(g)", "H₂(g) + Cl* → H* + HCl(g)", "SiH₄(g) + Cl* → H* + SiH₃Cl(g)"], "about": "Plane-wave PAW DFT on slabs in the DFT code, with no zero-point terms. A learned potential proposed the structures, r²SCAN+rVV10 converged them, and any other method is a single point on those. This sort of step hasn't been checked against measurements. Where 17 of our saddles' energies from the gas were set against experiments, mostly for small molecules on silicon and metals, r²SCAN+rVV10 was off by 0.38 eV on average (70% of their mean size), and too low in 16. On the same structures the error was 0.30 eV (55%) in rev-vdW-DF2, 0.28 eV (51%) in RPBE. RPBE has no dispersion term, so can put a state that dispersion binds, as it does a large adsorbed molecule, far too high. The methods' agreement is therefore also counted without it. A value “on a cluster” is a hybrid's on the slab, corrected to the named method on a cluster that is cut from it, and so isn't independent of that hybrid's."}], "members": [{"member": "BH₃(g) + Cl* → BH₂* + HCl(g)", "r²SCAN+rVV10": 0.68, "HSE06-D3(BJ)": 0.65, "rev-vdW-DF2": 0.62, "RPBE": 0.57}, {"member": "GeH₄(g) + Cl* → H* + GeH₃Cl(g)", "r²SCAN+rVV10": 0.22, "CCSD(T) on a cluster": 0.25, "HSE06-D3(BJ)": 0.24, "rev-vdW-DF2": 0.21, "RPBE": -0.07, "ωB97M-V on a cluster": 0.24}, {"member": "H₂(g) + Cl* → H* + HCl(g)", "note": "Its own record lists a doubt.", "r²SCAN+rVV10": 0.75, "CCSD(T) on a cluster": 0.7, "HSE06-D3(BJ)": 0.71, "rev-vdW-DF2": 0.74, "RPBE": 0.39, "ωB97M-V on a cluster": 0.73}, {"member": "SiH₄(g) + Cl* → H* + SiH₃Cl(g)", "r²SCAN+rVV10": -0.04, "CCSD(T) on a cluster": -0.03, "HSE06-D3(BJ)": 0.0, "rev-vdW-DF2": -0.02, "RPBE": -0.29, "ωB97M-V on a cluster": -0.01}], "agreement": {"margin": 0.03, "all methods but RPBE and CCSD(T) on a cluster and ωB97M-V on a cluster": {"on_each_member's_sign": {"agree": 3, "disagree": 0, "too_close_to_tell": 1}, "on_each_pair's_order": {"agree": 6, "disagree": 0}}, "all methods": {"on_each_member's_sign": {"agree": 2, "disagree": 1, "too_close_to_tell": 1}, "on_each_pair's_order": {"agree": 5, "disagree": 1}}, "HSE06-D3(BJ) against r²SCAN+rVV10": {"on_each_member's_sign": {"agree": 3, "disagree": 0, "too_close_to_tell": 1}, "on_each_pair's_order": {"agree": 6, "disagree": 0}, "mean_difference": -0.0025, "mean_absolute_difference_as_percent_of_the_mean_size": 7.7, "mean_absolute_difference_in_changes_between_members_as_percent_of_their_mean_size": 10.2}, "rev-vdW-DF2 against r²SCAN+rVV10": {"on_each_member's_sign": {"agree": 3, "disagree": 0, "too_close_to_tell": 1}, "on_each_pair's_order": {"agree": 6, "disagree": 0}, "mean_difference": -0.015, "mean_absolute_difference_as_percent_of_the_mean_size": 5.9, "mean_absolute_difference_in_changes_between_members_as_percent_of_their_mean_size": 8.5}, "RPBE against r²SCAN+rVV10": {"on_each_member's_sign": {"agree": 3, "disagree": 1}, "on_each_pair's_order": {"agree": 5, "disagree": 1}, "mean_difference": -0.253, "mean_absolute_difference_as_percent_of_the_mean_size": 59.8, "mean_absolute_difference_in_changes_between_members_as_percent_of_their_mean_size": 27.9}, "CCSD(T) on a cluster against r²SCAN+rVV10": {"on_each_member's_sign": {"agree": 2, "disagree": 0, "too_close_to_tell": 1}, "on_each_pair's_order": {"agree": 3, "disagree": 0}, "mean_difference": -0.00333, "mean_absolute_difference_as_percent_of_the_mean_size": 8.9, "mean_absolute_difference_in_changes_between_members_as_percent_of_their_mean_size": 10.1}, "ωB97M-V on a cluster against r²SCAN+rVV10": {"on_each_member's_sign": {"agree": 2, "disagree": 0, "too_close_to_tell": 1}, "on_each_pair's_order": {"agree": 3, "disagree": 0}, "mean_difference": 0.01, "mean_absolute_difference_as_percent_of_the_mean_size": 6.9, "mean_absolute_difference_in_changes_between_members_as_percent_of_their_mean_size": 6.3}}}, {"quantity": "the adsorption energy, in eV", "methods_and_checks": ["Plane-wave PAW DFT on slabs in the DFT code, with no zero-point terms. A learned potential proposed the structures, r²SCAN+rVV10 converged them, and any other method is a single point on those. This sort of step hasn't been checked against measurements. Where 17 of our saddles' energies from the gas were set against experiments, mostly for small molecules on silicon and metals, r²SCAN+rVV10 was off by 0.38 eV on average (70% of their mean size), and too low in 16. On the same structures the error was 0.30 eV (55%) in rev-vdW-DF2, 0.28 eV (51%) in RPBE. RPBE has no dispersion term, so can put a state that dispersion binds, as it does a large adsorbed molecule, far too high. The methods' agreement is therefore also counted without it. A value “on a cluster” is a hybrid's on the slab, corrected to the named method on a cluster that is cut from it, and so isn't independent of that hybrid's."], "members": [{"member": "GeH₄(g) + Cl* → H* + GeH₃Cl(g)", "r²SCAN+rVV10": -0.14, "CCSD(T) on a cluster": -0.18, "HSE06-D3(BJ)": -0.19, "rev-vdW-DF2": -0.14, "RPBE": 0.07, "ωB97M-V on a cluster": -0.18}, {"member": "H₂(g) + Cl* → H* + HCl(g)", "note": "Its own record lists a doubt.", "r²SCAN+rVV10": -0.03, "CCSD(T) on a cluster": -0.04, "HSE06-D3(BJ)": -0.04, "rev-vdW-DF2": -0.04, "RPBE": 0.0, "ωB97M-V on a cluster": -0.04}, {"member": "SiH₄(g) + Cl* → H* + SiH₃Cl(g)", "r²SCAN+rVV10": -0.14, "CCSD(T) on a cluster": -0.16, "HSE06-D3(BJ)": -0.18, "rev-vdW-DF2": -0.14, "RPBE": 0.06, "ωB97M-V on a cluster": -0.16}], "agreement": {"margin": 0.03, "all methods but CCSD(T) on a cluster and RPBE and ωB97M-V on a cluster": {"on_each_member's_sign": {"agree": 2, "disagree": 0, "too_close_to_tell": 1}, "on_each_pair's_order": {"agree": 2, "disagree": 0, "too_close_to_tell": 1}}, "all methods": {"on_each_member's_sign": {"agree": 0, "disagree": 2, "too_close_to_tell": 1}, "on_each_pair's_order": {"agree": 0, "disagree": 2, "too_close_to_tell": 1}}, "HSE06-D3(BJ) against r²SCAN+rVV10": {"on_each_member's_sign": {"agree": 2, "disagree": 0, "too_close_to_tell": 1}, "on_each_pair's_order": {"agree": 2, "disagree": 0, "too_close_to_tell": 1}, "mean_difference": -0.0333, "mean_absolute_difference_as_percent_of_the_mean_size": 32.3, "mean_absolute_difference_in_changes_between_members_as_percent_of_their_mean_size": 36.4}, "rev-vdW-DF2 against r²SCAN+rVV10": {"on_each_member's_sign": {"agree": 2, "disagree": 0, "too_close_to_tell": 1}, "on_each_pair's_order": {"agree": 2, "disagree": 0, "too_close_to_tell": 1}, "mean_difference": -0.00333, "mean_absolute_difference_as_percent_of_the_mean_size": 3.2, "mean_absolute_difference_in_changes_between_members_as_percent_of_their_mean_size": 9.1}, "CCSD(T) on a cluster against r²SCAN+rVV10": {"on_each_member's_sign": {"agree": 2, "disagree": 0, "too_close_to_tell": 1}, "on_each_pair's_order": {"agree": 2, "disagree": 0, "too_close_to_tell": 1}, "mean_difference": -0.0233, "mean_absolute_difference_as_percent_of_the_mean_size": 22.6, "mean_absolute_difference_in_changes_between_members_as_percent_of_their_mean_size": 27.3}, "RPBE against r²SCAN+rVV10": {"on_each_member's_sign": {"agree": 0, "disagree": 2, "too_close_to_tell": 1}, "on_each_pair's_order": {"agree": 0, "disagree": 2, "too_close_to_tell": 1}, "mean_difference": 0.147, "mean_absolute_difference_as_percent_of_the_mean_size": 141.9, "mean_absolute_difference_in_changes_between_members_as_percent_of_their_mean_size": 163.6}, "ωB97M-V on a cluster against r²SCAN+rVV10": {"on_each_member's_sign": {"agree": 2, "disagree": 0, "too_close_to_tell": 1}, "on_each_pair's_order": {"agree": 2, "disagree": 0, "too_close_to_tell": 1}, "mean_difference": -0.0233, "mean_absolute_difference_as_percent_of_the_mean_size": 22.6, "mean_absolute_difference_in_changes_between_members_as_percent_of_their_mean_size": 27.3}}}]}